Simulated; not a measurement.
{"material": "amorphous Hf₀.₇Nb₀.₃O₂.₁₅ on 4H-SiC", "family": "amorphous insulators on GaN and silicon carbide", "design": {"channel": "4H-SiC", "host": "Hf", "guest": "Nb", "share": 0.3, "nitrogen": 0}, "what": "one periodic stack of amorphous Hf₀.₇Nb₀.₃O₂.₁₅ and 4H-SiC(0001), with two interfaces", "formula": "Hf19Nb8C120H24O70Si120", "method": "Quenched from the melt with the learned potential PET-MAD, and partly relaxed in r²SCAN with the channel's inner planes held. The barriers use this stack's line-up, HSE06 edges for the channel, and dielectric-dependent PBE0 edges for the vibrating glass. The channel is two mirrored halves, whose backs are capped with hydrogen and face each other across a gap.", "check_against_measurements": {"summary": "Barriers for holes were compared with 18 photoemission values from three groups, mostly of simple oxides on GaN. A change of insulator within one group's values was 0.63 eV off, against 1.03 eV for predicting no change, but among the metal oxides alone it was hardly better than predicting no change. Barriers for electrons failed the same check (1.6 eV off, no better than no change), and oxynitrides, the interface's own dipole and the other properties are unchecked.", "properties": {"barrier for holes": {"bar": "missed, with an error in a change of 0.63 eV, where 0.5 was allowed and predicting no change gives 1.03", "least_change_taken_as_resolved": "0.65 eV"}}, "failed": {"barrier for electrons": "an error in a change of 1.63 eV, against a bar of 0.50 and 1.60 for predicting no change"}}, "known_limit": "Against 12 measured cases on GaN and SiC, ten of this method's conduction edges were within about 0.8 eV, as often high as low. MgO's was about 3 eV too low, and that of an oxide of Al and Ti 1.5 eV too high. So a change in the barrier for electrons between insulators was no better than predicting none.", "caveats": ["By our own rule, a cell is partly crystallised if its cations' strongest Bragg peak is over half a perfect crystal's. Glassy ones have 0.15 to 0.4 of it, and some lie between.", "The hybrid's gaps of these glasses can miss those of real films by about 2 eV either way. Silica's is 9.9 eV against a measured 8.9 (Afanas'ev and Stesmans, 2000), and MgO's barriers on GaN are 2.3 eV for holes and 0.1 for electrons, against a measured 1.2 and 2.8 (Supardan and colleagues, 2019)."], "against_photoemission": "This very pair wasn't compared. In the check's HfO₂ on 4H-SiC, the insulator's conduction edge over the channel's valence edge is 0.23 eV above one group's measured value, and the barrier for holes is 0.57 eV above one group's measured value. This design may miss by another amount.", "quench_ps": 13.8, "partly_crystallised": false, "strongest_bragg_peak_of_the_cations": 0.432, "barriers_ev": {"electrons": 0.245, "holes": 2.192}, "r2scan_gap_at_one_k_point_ev": 1.37, "largest_force_left_ev_angstrom": 0.133, "structure_from_learned_potential": {"lattice_angstrom": [[9.228, 5.328, 0.0], [-9.228, 5.328, 0.0], [0.0, 0.0, 43.723]], "sites_fractional": [["Si", 0.0011, 0.506, 0.6266], ["Si", 0.1692, 0.8357, 0.6268], ["Si", 0.0003, 0.9961, 0.6277], ["Si", 0.1674, 0.3307, 0.6256], ["Si", 0.3322, 0.6676, 0.6269], ["Si", 0.3352, 0.1681, 0.6277], ["Si", 0.4988, 0.5006, 0.6286], ["Si", 0.6648, 0.8339, 0.6275], ["Si", 0.5015, 0.0008, 0.6283], ["Si", 0.6659, 0.3318, 0.6286], ["Si", 0.8325, 0.6667, 0.6277], ["Si", 0.8311, 0.1674, 0.6278], ["C", 0.1675, 0.6688, 0.6121], ["C", 0.3356, 0.0019, 0.6133], ["C", 0.1661, 0.164, 0.6124], ["C", 0.3327, 0.4994, 0.6128], ["C", 0.4993, 0.8343, 0.6126], ["C", 0.5012, 0.3353, 0.6138], ["C", 0.6661, 0.6669, 0.6134], ["C", 0.8342, 0.0008, 0.6141], ["C", 0.6667, 0.1669, 0.6127], ["C", 0.8315, 0.4996, 0.6132], ["C", 0.9998, 0.8319, 0.6125], ["C", 0.0, 0.3348, 0.6136], ["Si", 0.1669, 0.6672, 0.5691], ["Si", 0.334, 0.0004, 0.5697], ["Si", 0.1666, 0.1659, 0.5693], ["Si", 0.3335, 0.4999, 0.5694], ["Si", 0.4999, 0.8338, 0.5695], ["Si", 0.5004, 0.3339, 0.57], ["Si", 0.6664, 0.6665, 0.5698], ["Si", 0.8333, 0.0001, 0.5699], ["Si", 0.6665, 0.1666, 0.5696], ["Si", 0.8326, 0.4997, 0.5697], ["Si", 0.9998, 0.8331, 0.5694], ["Si", 0.9997, 0.3336, 0.5695], ["C", 0.1667, 0.5, 0.5549], ["C", 0.3333, 0.8333, 0.5549], ["C", 0.1667, 1.0, 0.5549], ["C", 0.3333, 0.3333, 0.5549], ["C", 0.5, 0.6667, 0.5549], ["C", 0.5, 0.1667, 0.5549], ["C", 0.6667, 0.5, 0.5549], ["C", 0.8333, 0.8333, 0.5549], ["C", 0.6667, 1.0, 0.5549], ["C", 0.8333, 0.3333, 0.5549], ["C", 0.0, 0.6667, 0.5549], ["C", 0.0, 0.1667, 0.5549], ["Si", 0.1667, 0.5, 0.5116], ["Si", 0.3333, 0.8333, 0.5116], ["Si", 0.1667, 1.0, 0.5116], ["Si", 0.3333, 0.3333, 0.5116], ["Si", 0.5, 0.6667, 0.5116], ["Si", 0.5, 0.1667, 0.5116], ["Si", 0.6667, 0.5, 0.5116], ["Si", 0.8333, 0.8333, 0.5116], ["Si", 0.6667, 1.0, 0.5116], ["Si", 0.8333, 0.3333, 0.5116], ["Si", 0.0, 0.6667, 0.5116], ["Si", 0.0, 0.1667, 0.5116], ["C", 0.1667, 0.6667, 0.4972], ["C", 0.3333, 0.0, 0.4972], ["C", 0.1667, 0.1667, 0.4972], ["C", 0.3333, 0.5, 0.4972], ["C", 0.5, 0.8333, 0.4972], ["C", 0.5, 0.3333, 0.4972], ["C", 0.6667, 0.6667, 0.4972], ["C", 0.8333, 0.0, 0.4972], ["C", 0.6667, 0.1667, 0.4972], ["C", 0.8333, 0.5, 0.4972], ["C", 0.0, 0.8333, 0.4972], ["C", 0.0, 0.3333, 0.4972], ["Si", 0.1667, 0.6667, 0.454], ["Si", 0.3333, 0.0, 0.454], ["Si", 0.1667, 0.1667, 0.454], ["Si", 0.3333, 0.5, 0.454], ["Si", 0.5, 0.8333, 0.454], ["Si", 0.5, 0.3333, 0.454], ["Si", 0.6667, 0.6667, 0.454], ["Si", 0.8333, 0.0, 0.454], ["Si", 0.6667, 0.1667, 0.454], ["Si", 0.8333, 0.5, 0.454], ["Si", 0.0, 0.8333, 0.454], ["Si", 0.0, 0.3333, 0.454], ["C", 1.0, 0.5, 0.4397], ["C", 0.1667, 0.8333, 0.4397], ["C", 0.0, 0.0, 0.4397], ["C", 0.1667, 0.3333, 0.4397], ["C", 0.3333, 0.6667, 0.4397], ["C", 0.3333, 0.1667, 0.4397], ["C", 0.5, 0.5, 0.4397], ["C", 0.6667, 0.8333, 0.4397], ["C", 0.5, 1.0, 0.4397], ["C", 0.6667, 0.3333, 0.4397], ["C", 0.8333, 0.6667, 0.4397], ["C", 0.8333, 0.1667, 0.4397], ["Si", 1.0, 0.5, 0.3964], ["Si", 0.1667, 0.8333, 0.3964], ["Si", 0.0, 0.0, 0.3964], ["Si", 0.1667, 0.3333, 0.3964], ["Si", 0.3333, 0.6667, 0.3964], ["Si", 0.3333, 0.1667, 0.3964], ["Si", 0.5, 0.5, 0.3964], ["Si", 0.6667, 0.8333, 0.3964], ["Si", 0.5, 1.0, 0.3964], ["Si", 0.6667, 0.3333, 0.3964], ["Si", 0.8333, 0.6667, 0.3964], ["Si", 0.8333, 0.1667, 0.3964], ["C", 0.1667, 0.6667, 0.382], ["C", 0.3333, 0.0, 0.382], ["C", 0.1667, 0.1667, 0.382], ["C", 0.3333, 0.5, 0.382], ["C", 0.5, 0.8333, 0.382], ["C", 0.5, 0.3333, 0.382], ["C", 0.6667, 0.6667, 0.382], ["C", 0.8333, 0.0, 0.382], ["C", 0.6667, 0.1667, 0.382], ["C", 0.8333, 0.5, 0.382], ["C", 0.0, 0.8333, 0.382], ["C", 0.0, 0.3333, 0.382], ["H", 0.1667, 0.6667, 0.3575], ["H", 0.3333, 0.0, 0.3575], ["H", 0.1667, 0.1667, 0.3575], ["H", 0.3333, 0.5, 0.3575], ["H", 0.5, 0.8333, 0.3575], ["H", 0.5, 0.3333, 0.3575], ["H", 0.6667, 0.6667, 0.3575], ["H", 0.8333, 0.0, 0.3575], ["H", 0.6667, 0.1667, 0.3575], ["H", 0.8333, 0.5, 0.3575], ["H", 0.0, 0.8333, 0.3575], ["H", 0.0, 0.3333, 0.3575], ["Si", 0.0017, 0.5057, 0.0007], ["Si", 0.168, 0.8378, 0.0006], ["Si", 0.9978, 0.9996, 0.0004], ["Si", 0.1675, 0.3389, 0.0005], ["Si", 0.3331, 0.6702, 0.9987], ["Si", 0.3354, 0.1732, 0.0013], ["Si", 0.4977, 0.5012, 0.0004], ["Si", 0.6645, 0.8353, 0.9982], ["Si", 0.4976, 0.9999, 0.0002], ["Si", 0.6679, 0.3331, 0.0004], ["Si", 0.8295, 0.6671, 0.0], ["Si", 0.8326, 0.1703, 0.0014], ["C", 0.1687, 0.6708, 0.0145], ["C", 0.3339, 0.0047, 0.015], ["C", 0.1645, 0.1687, 0.0142], ["C", 0.3337, 0.504, 0.0145], ["C", 0.4997, 0.8338, 0.014], ["C", 0.5031, 0.3375, 0.0148], ["C", 0.6646, 0.6692, 0.0139], ["C", 0.8316, 0.0009, 0.0137], ["C", 0.6648, 0.1672, 0.0149], ["C", 0.8326, 0.502, 0.0142], ["C", 0.9974, 0.8328, 0.0144], ["C", 0.0004, 0.337, 0.0147], ["Si", 0.1675, 0.6675, 0.0575], ["Si", 0.3336, 0.0007, 0.0577], ["Si", 0.166, 0.1668, 0.0576], ["Si", 0.3336, 0.5012, 0.0575], ["Si", 0.4999, 0.8329, 0.0572], ["Si", 0.5008, 0.3341, 0.0578], ["Si", 0.6661, 0.6674, 0.0573], ["Si", 0.8326, 0.9997, 0.0573], ["Si", 0.666, 0.1667, 0.0578], ["Si", 0.8331, 0.5005, 0.0576], ["Si", 0.9994, 0.8329, 0.0576], ["Si", 0.0003, 0.3341, 0.0577], ["C", 0.1667, 0.5, 0.0719], ["C", 0.3333, 0.8333, 0.0719], ["C", 0.1667, 1.0, 0.0719], ["C", 0.3333, 0.3333, 0.0719], ["C", 0.5, 0.6667, 0.0719], ["C", 0.5, 0.1667, 0.0719], ["C", 0.6667, 0.5, 0.0719], ["C", 0.8333, 0.8333, 0.0719], ["C", 0.6667, 1.0, 0.0719], ["C", 0.8333, 0.3333, 0.0719], ["C", 0.0, 0.6667, 0.0719], ["C", 0.0, 0.1667, 0.0719], ["Si", 0.1667, 0.5, 0.1152], ["Si", 0.3333, 0.8333, 0.1152], ["Si", 0.1667, 1.0, 0.1152], ["Si", 0.3333, 0.3333, 0.1152], ["Si", 0.5, 0.6667, 0.1152], ["Si", 0.5, 0.1667, 0.1152], ["Si", 0.6667, 0.5, 0.1152], ["Si", 0.8333, 0.8333, 0.1152], ["Si", 0.6667, 1.0, 0.1152], ["Si", 0.8333, 0.3333, 0.1152], ["Si", 0.0, 0.6667, 0.1152], ["Si", 0.0, 0.1667, 0.1152], ["C", 0.1667, 0.6667, 0.1296], ["C", 0.3333, 0.0, 0.1296], ["C", 0.1667, 0.1667, 0.1296], ["C", 0.3333, 0.5, 0.1296], ["C", 0.5, 0.8333, 0.1296], ["C", 0.5, 0.3333, 0.1296], ["C", 0.6667, 0.6667, 0.1296], ["C", 0.8333, 0.0, 0.1296], ["C", 0.6667, 0.1667, 0.1296], ["C", 0.8333, 0.5, 0.1296], ["C", 0.0, 0.8333, 0.1296], ["C", 0.0, 0.3333, 0.1296], ["Si", 0.1667, 0.6667, 0.1728], ["Si", 0.3333, 0.0, 0.1728], ["Si", 0.1667, 0.1667, 0.1728], ["Si", 0.3333, 0.5, 0.1728], ["Si", 0.5, 0.8333, 0.1728], ["Si", 0.5, 0.3333, 0.1728], ["Si", 0.6667, 0.6667, 0.1728], ["Si", 0.8333, 0.0, 0.1728], ["Si", 0.6667, 0.1667, 0.1728], ["Si", 0.8333, 0.5, 0.1728], ["Si", 0.0, 0.8333, 0.1728], ["Si", 0.0, 0.3333, 0.1728], ["C", 1.0, 0.5, 0.187], ["C", 0.1667, 0.8333, 0.187], ["C", 0.0, 0.0, 0.187], ["C", 0.1667, 0.3333, 0.187], ["C", 0.3333, 0.6667, 0.187], ["C", 0.3333, 0.1667, 0.187], ["C", 0.5, 0.5, 0.187], ["C", 0.6667, 0.8333, 0.187], ["C", 0.5, 1.0, 0.187], ["C", 0.6667, 0.3333, 0.187], ["C", 0.8333, 0.6667, 0.187], ["C", 0.8333, 0.1667, 0.187], ["Si", 1.0, 0.5, 0.2303], ["Si", 0.1667, 0.8333, 0.2303], ["Si", 0.0, 0.0, 0.2303], ["Si", 0.1667, 0.3333, 0.2303], ["Si", 0.3333, 0.6667, 0.2303], ["Si", 0.3333, 0.1667, 0.2303], ["Si", 0.5, 0.5, 0.2303], ["Si", 0.6667, 0.8333, 0.2303], ["Si", 0.5, 1.0, 0.2303], ["Si", 0.6667, 0.3333, 0.2303], ["Si", 0.8333, 0.6667, 0.2303], ["Si", 0.8333, 0.1667, 0.2303], ["C", 0.1667, 0.6667, 0.2448], ["C", 0.3333, 0.0, 0.2448], ["C", 0.1667, 0.1667, 0.2448], ["C", 0.3333, 0.5, 0.2448], ["C", 0.5, 0.8333, 0.2448], ["C", 0.5, 0.3333, 0.2448], ["C", 0.6667, 0.6667, 0.2448], ["C", 0.8333, 0.0, 0.2448], ["C", 0.6667, 0.1667, 0.2448], ["C", 0.8333, 0.5, 0.2448], ["C", 0.0, 0.8333, 0.2448], ["C", 0.0, 0.3333, 0.2448], ["H", 0.1667, 0.6667, 0.2692], ["H", 0.3333, 0.0, 0.2692], ["H", 0.1667, 0.1667, 0.2692], ["H", 0.3333, 0.5, 0.2692], ["H", 0.5, 0.8333, 0.2692], ["H", 0.5, 0.3333, 0.2692], ["H", 0.6667, 0.6667, 0.2692], ["H", 0.8333, 0.0, 0.2692], ["H", 0.6667, 0.1667, 0.2692], ["H", 0.8333, 0.5, 0.2692], ["H", 0.0, 0.8333, 0.2692], ["H", 0.0, 0.3333, 0.2692], ["Hf", 0.191, 0.6373, 0.7418], ["O", 0.0077, 0.5166, 0.9639], ["O", 0.6243, 0.2621, 0.7348], ["Nb", 0.1194, 0.63, 0.8123], ["O", 0.5151, 0.0118, 0.6657], ["O", 0.3328, 0.6762, 0.9608], ["O", 0.8263, 0.7281, 0.7956], ["O", 0.8334, 0.229, 0.7707], ["Hf", 0.3337, 0.4948, 0.7983], ["Nb", 0.7787, 0.2479, 0.9282], ["O", 0.0108, 0.9898, 0.6656], ["O", 0.7499, 0.653, 0.9047], ["O", 0.7901, 0.9325, 0.7629], ["O", 0.6919, 0.348, 0.7906], ["Hf", 0.6485, 0.4798, 0.9337], ["O", 0.8076, 0.6609, 0.9621], ["Hf", 0.1649, 0.8463, 0.8767], ["O", 0.1075, 0.7956, 0.8], ["O", 0.8268, 0.1814, 0.9645], ["O", 0.9755, 0.5716, 0.7232], ["Nb", 0.5711, 0.8365, 0.7581], ["O", 0.4396, 0.3946, 0.8079], ["O", 0.3142, 0.005, 0.9024], ["O", 0.5384, 0.7425, 0.8964], ["Hf", 0.0232, 0.3636, 0.6891], ["O", 0.655, 0.7296, 0.7234], ["O", 0.7439, 0.5483, 0.753], ["O", 0.4927, 0.4888, 0.9627], ["Nb", 0.2991, 0.3615, 0.9281], ["Hf", 0.1626, 0.147, 0.6902], ["O", 0.3363, 0.6677, 0.6641], ["O", 0.9677, 0.8342, 0.7283], ["O", 0.0087, 0.5189, 0.6645], ["Nb", 0.7993, 0.7557, 0.7509], ["O", 0.0338, 0.6292, 0.8982], ["O", 0.9583, 0.5065, 0.837], ["O", 0.153, 0.9893, 0.8467], ["O", 0.2823, 0.6599, 0.7843], ["Hf", 0.6449, 0.5083, 0.7994], ["O", 0.8308, 0.1808, 0.666], ["O", 0.2051, 0.825, 0.7316], ["O", 0.6551, 0.0658, 0.9131], ["O", 0.663, 0.3184, 0.666], ["O", 0.3086, 0.7558, 0.9067], ["O", 0.4689, 0.3897, 0.9095], ["Hf", 0.6545, 0.1664, 0.6938], ["Nb", 0.8581, 0.8414, 0.9305], ["O", 0.0103, 0.5219, 0.7758], ["O", 0.4939, 0.9887, 0.9635], ["Hf", 0.9824, 0.1669, 0.762], ["O", 0.604, 0.0116, 0.734], ["O", 0.492, 0.5124, 0.6662], ["Hf", 0.5046, 0.8591, 0.9304], ["O", 0.9913, 0.984, 0.9626], ["Hf", 0.5893, 0.129, 0.7717], ["O", 0.1678, 0.8319, 0.6643], ["O", 0.1583, 0.3141, 0.6641], ["O", 0.2586, 0.4883, 0.9038], ["O", 0.6771, 0.3352, 0.9621], ["O", 0.964, 0.3473, 0.9141], ["O", 0.4129, 0.7251, 0.7296], ["O", 0.5085, 0.6713, 0.841], ["O", 0.8405, 0.9113, 0.8401], ["O", 0.0211, 0.1883, 0.7177], ["O", 0.3863, 0.0674, 0.7795], ["O", 0.1576, 0.3347, 0.7789], ["Hf", 0.2104, 0.0209, 0.936], ["O", 0.1798, 0.4809, 0.7171], ["O", 0.5537, 0.934, 0.7908], ["O", 0.6518, 0.8281, 0.6648], ["O", 0.9518, 0.7485, 0.857], ["O", 0.2205, 0.5107, 0.8342], ["O", 0.843, 0.6691, 0.6654], ["Hf", 0.8516, 0.541, 0.8695], ["O", 0.6891, 0.5515, 0.8461], ["O", 0.2511, 0.7578, 0.848], ["O", 0.176, 0.1812, 0.9163], ["Hf", 0.133, 0.5621, 0.9272], ["O", 0.7366, 0.389, 0.9051], ["O", 0.5481, 0.6495, 0.7786], ["Hf", 0.3496, 0.6509, 0.8679], ["Hf", 0.4967, 0.6757, 0.6888], ["O", 0.0302, 0.8701, 0.9127], ["O", 0.6647, 0.8361, 0.9599], ["Hf", 0.6909, 0.7425, 0.8653], ["O", 0.182, 0.359, 0.9633], ["O", 0.1742, 0.8541, 0.9639], ["O", 0.328, 0.173, 0.6649], ["O", 0.8519, 0.3076, 0.7159], ["O", 0.2293, 0.1172, 0.7296], ["O", 0.3365, 0.1888, 0.9642], ["Hf", 0.2008, 0.9723, 0.7595], ["Hf", 0.0082, 0.7252, 0.6923], ["O", 0.0536, 0.0213, 0.785], ["Nb", 0.9909, 0.8978, 0.8215], ["Nb", 0.8269, 0.412, 0.7499], ["O", 0.806, 0.9179, 0.9011]]}, "structure_after_r2scan": {"lattice_angstrom": [[9.228, 5.328, 0.0], [-9.228, 5.328, 0.0], [0.0, 0.0, 43.723]], "sites_fractional": [["Si", 0.001, 0.503, 0.625], ["Si", 0.1672, 0.8335, 0.6266], ["Si", 0.9979, 0.996, 0.6265], ["Si", 0.1666, 0.3296, 0.6246], ["Si", 0.3325, 0.6663, 0.6255], ["Si", 0.3341, 0.1658, 0.6271], ["Si", 0.4969, 0.4967, 0.6273], ["Si", 0.6615, 0.8286, 0.6284], ["Si", 0.5018, 0.9989, 0.6275], ["Si", 0.6657, 0.3303, 0.6278], ["Si", 0.8338, 0.6647, 0.6276], ["Si", 0.8326, 0.1678, 0.6268], ["C", 0.167, 0.668, 0.6116], ["C", 0.3345, 0.9995, 0.6133], ["C", 0.1658, 0.1629, 0.6118], ["C", 0.332, 0.4979, 0.6118], ["C", 0.4998, 0.8329, 0.6122], ["C", 0.5002, 0.3322, 0.6132], ["C", 0.6665, 0.6646, 0.6136], ["C", 0.8308, 0.998, 0.6141], ["C", 0.6666, 0.1658, 0.6121], ["C", 0.8315, 0.4979, 0.6127], ["C", 0.9991, 0.8315, 0.6124], ["C", 0.0004, 0.334, 0.6123], ["Si", 0.1669, 0.6673, 0.5689], ["Si", 0.3337, 0.9999, 0.5697], ["Si", 0.1667, 0.1657, 0.569], ["Si", 0.3333, 0.4996, 0.569], ["Si", 0.5003, 0.8336, 0.5694], ["Si", 0.5002, 0.3331, 0.5697], ["Si", 0.6667, 0.6663, 0.5699], ["Si", 0.8322, 0.9991, 0.5699], ["Si", 0.6665, 0.1664, 0.5694], ["Si", 0.8324, 0.4994, 0.5694], ["Si", 0.9997, 0.8329, 0.5693], ["Si", 0.9998, 0.3335, 0.569], ["C", 0.1667, 0.5, 0.5549], ["C", 0.3333, 0.8333, 0.5549], ["C", 0.1667, 1.0, 0.5549], ["C", 0.3333, 0.3333, 0.5549], ["C", 0.5, 0.6667, 0.5549], ["C", 0.5, 0.1667, 0.5549], ["C", 0.6667, 0.5, 0.5549], ["C", 0.8333, 0.8333, 0.5549], ["C", 0.6667, 1.0, 0.5549], ["C", 0.8333, 0.3333, 0.5549], ["C", 0.0, 0.6667, 0.5549], ["C", 0.0, 0.1667, 0.5549], ["Si", 0.1667, 0.5, 0.5116], ["Si", 0.3333, 0.8333, 0.5116], ["Si", 0.1667, 1.0, 0.5116], ["Si", 0.3333, 0.3333, 0.5116], ["Si", 0.5, 0.6667, 0.5116], ["Si", 0.5, 0.1667, 0.5116], ["Si", 0.6667, 0.5, 0.5116], ["Si", 0.8333, 0.8333, 0.5116], ["Si", 0.6667, 1.0, 0.5116], ["Si", 0.8333, 0.3333, 0.5116], ["Si", 0.0, 0.6667, 0.5116], ["Si", 0.0, 0.1667, 0.5116], ["C", 0.1667, 0.6667, 0.4972], ["C", 0.3333, 0.0, 0.4972], ["C", 0.1667, 0.1667, 0.4972], ["C", 0.3333, 0.5, 0.4972], ["C", 0.5, 0.8333, 0.4972], ["C", 0.5, 0.3333, 0.4972], ["C", 0.6667, 0.6667, 0.4972], ["C", 0.8333, 0.0, 0.4972], ["C", 0.6667, 0.1667, 0.4972], ["C", 0.8333, 0.5, 0.4972], ["C", 0.0, 0.8333, 0.4972], ["C", 0.0, 0.3333, 0.4972], ["Si", 0.1667, 0.6667, 0.454], ["Si", 0.3333, 0.0, 0.454], ["Si", 0.1667, 0.1667, 0.454], ["Si", 0.3333, 0.5, 0.454], ["Si", 0.5, 0.8333, 0.454], ["Si", 0.5, 0.3333, 0.454], ["Si", 0.6667, 0.6667, 0.454], ["Si", 0.8333, 0.0, 0.454], ["Si", 0.6667, 0.1667, 0.454], ["Si", 0.8333, 0.5, 0.454], ["Si", 0.0, 0.8333, 0.454], ["Si", 0.0, 0.3333, 0.454], ["C", 1.0, 0.5, 0.4397], ["C", 0.1667, 0.8333, 0.4397], ["C", 0.0, 0.0, 0.4397], ["C", 0.1667, 0.3333, 0.4397], ["C", 0.3333, 0.6667, 0.4397], ["C", 0.3333, 0.1667, 0.4397], ["C", 0.5, 0.5, 0.4397], ["C", 0.6667, 0.8333, 0.4397], ["C", 0.5, 1.0, 0.4397], ["C", 0.6667, 0.3333, 0.4397], ["C", 0.8333, 0.6667, 0.4397], ["C", 0.8333, 0.1667, 0.4397], ["Si", 1.0, 0.5, 0.3964], ["Si", 0.1667, 0.8333, 0.3964], ["Si", 0.0, 0.0, 0.3964], ["Si", 0.1667, 0.3333, 0.3964], ["Si", 0.3333, 0.6667, 0.3964], ["Si", 0.3333, 0.1667, 0.3964], ["Si", 0.5, 0.5, 0.3964], ["Si", 0.6667, 0.8333, 0.3964], ["Si", 0.5, 1.0, 0.3964], ["Si", 0.6667, 0.3333, 0.3964], ["Si", 0.8333, 0.6667, 0.3964], ["Si", 0.8333, 0.1667, 0.3964], ["C", 0.1667, 0.6667, 0.382], ["C", 0.3333, 0.0, 0.382], ["C", 0.1667, 0.1667, 0.382], ["C", 0.3333, 0.5, 0.382], ["C", 0.5, 0.8333, 0.382], ["C", 0.5, 0.3333, 0.382], ["C", 0.6667, 0.6667, 0.382], ["C", 0.8333, 0.0, 0.382], ["C", 0.6667, 0.1667, 0.382], ["C", 0.8333, 0.5, 0.382], ["C", 0.0, 0.8333, 0.382], ["C", 0.0, 0.3333, 0.382], ["H", 0.1667, 0.6667, 0.3575], ["H", 0.3333, 0.0, 0.3575], ["H", 0.1667, 0.1667, 0.3575], ["H", 0.3333, 0.5, 0.3575], ["H", 0.5, 0.8333, 0.3575], ["H", 0.5, 0.3333, 0.3575], ["H", 0.6667, 0.6667, 0.3575], ["H", 0.8333, 0.0, 0.3575], ["H", 0.6667, 0.1667, 0.3575], ["H", 0.8333, 0.5, 0.3575], ["H", 0.0, 0.8333, 0.3575], ["H", 0.0, 0.3333, 0.3575], ["Si", 0.0012, 0.503, 0.0005], ["Si", 0.1681, 0.8347, 0.0003], ["Si", 0.9993, 0.9986, 0.0003], ["Si", 0.1673, 0.3379, 0.0001], ["Si", 0.3338, 0.6681, 0.999], ["Si", 0.3358, 0.1722, 0.001], ["Si", 0.4984, 0.4994, 0.0003], ["Si", 0.6657, 0.8336, 0.9982], ["Si", 0.4986, 0.9983, 0.9996], ["Si", 0.6687, 0.3308, 0.0007], ["Si", 0.8305, 0.6653, 0.0004], ["Si", 0.8338, 0.1682, 0.0014], ["C", 0.1685, 0.6685, 0.0143], ["C", 0.3345, 0.0033, 0.0143], ["C", 0.1655, 0.1683, 0.0138], ["C", 0.3341, 0.502, 0.0143], ["C", 0.5005, 0.8328, 0.0137], ["C", 0.5033, 0.3355, 0.0146], ["C", 0.6651, 0.6677, 0.0138], ["C", 0.8328, 0.9993, 0.0136], ["C", 0.6654, 0.1648, 0.0147], ["C", 0.8331, 0.5003, 0.0143], ["C", 0.9987, 0.8317, 0.0143], ["C", 0.0007, 0.3354, 0.0146], ["Si", 0.1673, 0.667, 0.0575], ["Si", 0.3338, 0.0007, 0.0575], ["Si", 0.166, 0.1668, 0.0574], ["Si", 0.3336, 0.5007, 0.0575], ["Si", 0.5001, 0.8328, 0.0572], ["Si", 0.5008, 0.3336, 0.0578], ["Si", 0.666, 0.667, 0.0573], ["Si", 0.8328, 0.9993, 0.0573], ["Si", 0.6659, 0.1661, 0.0578], ["Si", 0.8333, 0.5002, 0.0576], ["Si", 0.9996, 0.8327, 0.0575], ["Si", 0.0005, 0.3339, 0.0577], ["C", 0.1667, 0.5, 0.0719], ["C", 0.3333, 0.8333, 0.0719], ["C", 0.1667, 1.0, 0.0719], ["C", 0.3333, 0.3333, 0.0719], ["C", 0.5, 0.6667, 0.0719], ["C", 0.5, 0.1667, 0.0719], ["C", 0.6667, 0.5, 0.0719], ["C", 0.8333, 0.8333, 0.0719], ["C", 0.6667, 1.0, 0.0719], ["C", 0.8333, 0.3333, 0.0719], ["C", 0.0, 0.6667, 0.0719], ["C", 0.0, 0.1667, 0.0719], ["Si", 0.1667, 0.5, 0.1152], ["Si", 0.3333, 0.8333, 0.1152], ["Si", 0.1667, 1.0, 0.1152], ["Si", 0.3333, 0.3333, 0.1152], ["Si", 0.5, 0.6667, 0.1152], ["Si", 0.5, 0.1667, 0.1152], ["Si", 0.6667, 0.5, 0.1152], ["Si", 0.8333, 0.8333, 0.1152], ["Si", 0.6667, 1.0, 0.1152], ["Si", 0.8333, 0.3333, 0.1152], ["Si", 0.0, 0.6667, 0.1152], ["Si", 0.0, 0.1667, 0.1152], ["C", 0.1667, 0.6667, 0.1296], ["C", 0.3333, 0.0, 0.1296], ["C", 0.1667, 0.1667, 0.1296], ["C", 0.3333, 0.5, 0.1296], ["C", 0.5, 0.8333, 0.1296], ["C", 0.5, 0.3333, 0.1296], ["C", 0.6667, 0.6667, 0.1296], ["C", 0.8333, 0.0, 0.1296], ["C", 0.6667, 0.1667, 0.1296], ["C", 0.8333, 0.5, 0.1296], ["C", 0.0, 0.8333, 0.1296], ["C", 0.0, 0.3333, 0.1296], ["Si", 0.1667, 0.6667, 0.1728], ["Si", 0.3333, 0.0, 0.1728], ["Si", 0.1667, 0.1667, 0.1728], ["Si", 0.3333, 0.5, 0.1728], ["Si", 0.5, 0.8333, 0.1728], ["Si", 0.5, 0.3333, 0.1728], ["Si", 0.6667, 0.6667, 0.1728], ["Si", 0.8333, 0.0, 0.1728], ["Si", 0.6667, 0.1667, 0.1728], ["Si", 0.8333, 0.5, 0.1728], ["Si", 0.0, 0.8333, 0.1728], ["Si", 0.0, 0.3333, 0.1728], ["C", 1.0, 0.5, 0.187], ["C", 0.1667, 0.8333, 0.187], ["C", 0.0, 0.0, 0.187], ["C", 0.1667, 0.3333, 0.187], ["C", 0.3333, 0.6667, 0.187], ["C", 0.3333, 0.1667, 0.187], ["C", 0.5, 0.5, 0.187], ["C", 0.6667, 0.8333, 0.187], ["C", 0.5, 1.0, 0.187], ["C", 0.6667, 0.3333, 0.187], ["C", 0.8333, 0.6667, 0.187], ["C", 0.8333, 0.1667, 0.187], ["Si", 1.0, 0.5, 0.2303], ["Si", 0.1667, 0.8333, 0.2303], ["Si", 0.0, 0.0, 0.2303], ["Si", 0.1667, 0.3333, 0.2303], ["Si", 0.3333, 0.6667, 0.2303], ["Si", 0.3333, 0.1667, 0.2303], ["Si", 0.5, 0.5, 0.2303], ["Si", 0.6667, 0.8333, 0.2303], ["Si", 0.5, 1.0, 0.2303], ["Si", 0.6667, 0.3333, 0.2303], ["Si", 0.8333, 0.6667, 0.2303], ["Si", 0.8333, 0.1667, 0.2303], ["C", 0.1667, 0.6667, 0.2448], ["C", 0.3333, 0.0, 0.2448], ["C", 0.1667, 0.1667, 0.2448], ["C", 0.3333, 0.5, 0.2448], ["C", 0.5, 0.8333, 0.2448], ["C", 0.5, 0.3333, 0.2448], ["C", 0.6667, 0.6667, 0.2448], ["C", 0.8333, 0.0, 0.2448], ["C", 0.6667, 0.1667, 0.2448], ["C", 0.8333, 0.5, 0.2448], ["C", 0.0, 0.8333, 0.2448], ["C", 0.0, 0.3333, 0.2448], ["H", 0.1667, 0.6667, 0.2692], ["H", 0.3333, 0.0, 0.2692], ["H", 0.1667, 0.1667, 0.2692], ["H", 0.3333, 0.5, 0.2692], ["H", 0.5, 0.8333, 0.2692], ["H", 0.5, 0.3333, 0.2692], ["H", 0.6667, 0.6667, 0.2692], ["H", 0.8333, 0.0, 0.2692], ["H", 0.6667, 0.1667, 0.2692], ["H", 0.8333, 0.5, 0.2692], ["H", 0.0, 0.8333, 0.2692], ["H", 0.0, 0.3333, 0.2692], ["Hf", 0.2248, 0.6281, 0.7416], ["O", 0.005, 0.5085, 0.9633], ["O", 0.6429, 0.2637, 0.7345], ["Nb", 0.1366, 0.6154, 0.8121], ["O", 0.5179, 0.0096, 0.6647], ["O", 0.334, 0.6711, 0.961], ["O", 0.8264, 0.704, 0.7987], ["O", 0.9102, 0.2378, 0.7685], ["Hf", 0.3941, 0.5206, 0.8], ["Nb", 0.7852, 0.2455, 0.929], ["O", 0.0042, 0.9953, 0.6644], ["O", 0.7538, 0.6484, 0.9062], ["O", 0.7958, 0.9018, 0.7528], ["O", 0.7127, 0.2981, 0.7919], ["Hf", 0.651, 0.4746, 0.9347], ["O", 0.8108, 0.6577, 0.9623], ["Hf", 0.1733, 0.8426, 0.8767], ["O", 0.1094, 0.7781, 0.7987], ["O", 0.8315, 0.1746, 0.9643], ["O", 0.0072, 0.5263, 0.7211], ["Nb", 0.6029, 0.8598, 0.7584], ["O", 0.5071, 0.4178, 0.8011], ["O", 0.32, 0.0004, 0.9027], ["O", 0.5464, 0.7426, 0.8939], ["Hf", 0.0389, 0.3731, 0.6908], ["O", 0.6427, 0.637, 0.7192], ["O", 0.7823, 0.5215, 0.7591], ["O", 0.494, 0.486, 0.9624], ["Nb", 0.3035, 0.3512, 0.929], ["Hf", 0.1582, 0.1401, 0.6888], ["O", 0.3355, 0.6644, 0.6625], ["O", 0.9543, 0.7777, 0.7294], ["O", 0.0098, 0.5155, 0.6631], ["Nb", 0.7717, 0.6976, 0.7493], ["O", 0.0519, 0.6245, 0.8987], ["O", 0.9485, 0.5006, 0.8338], ["O", 0.1594, 0.9739, 0.8454], ["O", 0.3106, 0.6647, 0.7854], ["Hf", 0.7076, 0.4804, 0.8053], ["O", 0.8382, 0.188, 0.6644], ["O", 0.2069, 0.7974, 0.7293], ["O", 0.6624, 0.0655, 0.912], ["O", 0.6655, 0.3183, 0.6652], ["O", 0.3206, 0.7513, 0.9071], ["O", 0.4736, 0.3858, 0.9092], ["Hf", 0.6595, 0.1653, 0.6918], ["Nb", 0.8642, 0.8381, 0.9314], ["O", 0.0445, 0.5144, 0.7755], ["O", 0.4961, 0.9865, 0.9625], ["Hf", 0.0641, 0.1795, 0.7607], ["O", 0.6005, 0.0124, 0.7331], ["O", 0.4817, 0.4966, 0.6644], ["Hf", 0.5165, 0.862, 0.93], ["O", 0.9964, 0.9844, 0.9623], ["Hf", 0.5606, 0.1162, 0.7692], ["O", 0.1598, 0.8259, 0.6643], ["O", 0.1536, 0.3097, 0.6625], ["O", 0.2642, 0.4801, 0.9039], ["O", 0.6777, 0.3295, 0.9624], ["O", 0.9664, 0.3427, 0.9131], ["O", 0.4448, 0.7364, 0.7302], ["O", 0.5078, 0.6401, 0.8411], ["O", 0.8375, 0.8924, 0.8403], ["O", 0.0569, 0.2198, 0.7168], ["O", 0.3579, 0.0462, 0.7732], ["O", 0.2284, 0.3558, 0.776], ["Hf", 0.214, 0.0139, 0.9363], ["O", 0.2372, 0.4999, 0.7109], ["O", 0.5809, 0.9568, 0.7909], ["O", 0.6385, 0.8087, 0.6656], ["O", 0.9558, 0.7371, 0.859], ["O", 0.2294, 0.508, 0.8331], ["O", 0.8528, 0.6633, 0.665], ["Hf", 0.8694, 0.5311, 0.8723], ["O", 0.6988, 0.5301, 0.8511], ["O", 0.2589, 0.7508, 0.8484], ["O", 0.182, 0.1746, 0.915], ["Hf", 0.1469, 0.5581, 0.9296], ["O", 0.7401, 0.3841, 0.9063], ["O", 0.5681, 0.6721, 0.7754], ["Hf", 0.3527, 0.6405, 0.8691], ["Hf", 0.4783, 0.6497, 0.689], ["O", 0.0349, 0.865, 0.9127], ["O", 0.6674, 0.8337, 0.9595], ["Hf", 0.6968, 0.7254, 0.8662], ["O", 0.1801, 0.3581, 0.9624], ["O", 0.1752, 0.8457, 0.9634], ["O", 0.3244, 0.1667, 0.6646], ["O", 0.8534, 0.2732, 0.7151], ["O", 0.1693, 0.0759, 0.7322], ["O", 0.3367, 0.1886, 0.9633], ["Hf", 0.1646, 0.9182, 0.7579], ["Hf", 0.011, 0.6878, 0.6912], ["O", 0.051, 0.0028, 0.787], ["Nb", 0.9873, 0.8759, 0.8222], ["Nb", 0.8548, 0.3695, 0.7519], ["O", 0.8122, 0.9104, 0.9011]]}, "definitions": "The barrier for holes is the channel's valence edge less the insulator's, and that for electrons is the insulator's conduction edge less the channel's. By our own rule, the glass's valence edge passes over one filled level for every 20 anions, which in oxides usually puts it 0.2 to 0.7 eV under the highest, and with nitrogen can put it further. Its conduction edge passes over up to as many empty levels that are spread over fewer than ten atoms.", "run_times": ["r²SCAN and HSE06 on the channel's crystal (8 atoms): 8 s on 16 vCPUs (Intel Xeon).", "melt, quench and vibrations of the glass with PET-MAD, 6 runs (104 atoms): 2,087 to 2,902 s each on 4 vCPUs (AMD EPYC).", "r²SCAN relaxation of the glass in the DFT code, 6 runs (104 atoms): 132 to 905 s each on 16 vCPUs (AMD EPYC, Intel Xeon).", "levels of the glass in the DFT code, once with HSE06 and twice with dielectric-dependent PBE0, 6 runs (104 atoms): 396 to 592 s each on 16 vCPUs (AMD EPYC, Intel Xeon).", "melt and quench of the insulator on the channel with PET-MAD, 10 runs (265 atoms): 1,234 to 2,702 s each on 16 vCPUs (AMD EPYC, Intel Xeon).", "r²SCAN relaxation of the stack in the DFT code, 10 runs (361 atoms): 233 to 558 s each on 16 vCPUs (AMD EPYC, Intel Xeon)."]}